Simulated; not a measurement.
{"formula": "Y4AsS3", "space_group": "Pm-3m", "property": "relaxed structure and formation energy", "method": {"name": "r²SCAN", "program": "dft", "known_error": "On compounds other than oxides and halides in our tests, it missed measured formation enthalpies by 0.06 eV per atom and volumes by 1.6% on average. Its competing phases and elements may have used any of our builds. Put on one zero, their energies agreed within 0.13 meV per atom in nine of ten, but about one magnetic run in fifty ended in another state."}, "notes": ["A learned potential took the relaxation's first steps, and DFT finished it. No distortion of lower symmetry was looked for, except any that an order of spins or orbitals brings, so the crystal may be unstable against one.", "The hull is built from a list of measured and predicted phases of these elements, in the same method. Most of those were relaxed by a learned potential and then loosely by DFT, which in a few left the potential's cell as it was.", "In our tests the cohesive energies of 22 transition metals missed by 0.4 eV per atom on average, and a compound carries its elements' errors in proportion.", "The states at the Fermi level are averaged over about 0.1 eV.", "A label such as Y1 counts that element's sites, in the structure's order.", "The formation energy is relative to hcp Y (ferromagnetic in r²SCAN, unlike the real metal; the moments lower that metal by about 40 meV per Y atom), black As (not its usual form) and orthorhombic S₈."], "structure": {"cell": {"a": 5.607}, "sites": [["Y", "1a", 0, 0, 0], ["Y", "3c", 0, 0.5, 0.5], ["As", "1b", 0.5, 0.5, 0.5], ["S", "3d", 0.5, 0, 0]], "relaxed_in": "r²SCAN", "before_relaxation": {"source": "a calculated one from the Alexandria database", "space_group": "Pm-3m", "cell": {"a": 5.619}, "sites": [["Y", "1a", 0, 0, 0], ["Y", "3c", 0, 0.5, 0.5], ["As", "1b", 0.5, 0.5, 0.5], ["S", "3d", 0.5, 0, 0]]}}, "values": {"formation_energy_eV_per_atom": -2.172, "energy_above_hull_meV_per_atom": 0, "cohesive_energy_eV_per_atom": 5.7, "band_gap_eV": 0.0, "states_at_fermi_level_per_eV_per_atom": 0.39, "unenhanced_sommerfeld_coefficient_mJ_per_K2_per_mol_of_atoms": 0.92, "density_g_per_cm3": 4.96, "volume_Å3_per_atom": 22.03, "magnetic_order": "none", "dimensions_of_bonding": 3, "is_polar": false, "nearest_neighbours_Å": {"Y–As": 2.8, "Y–S": 2.8}, "neighbours": {"Y1": "6 S at 2.80 Å [YS₆ octahedron]", "Y2": "2 As at 2.80 Å and 4 S at 2.80 Å [YAs₂S₄ octahedron]", "As": "6 Y at 2.80 Å", "S": "6 Y at 2.80 Å"}, "shortest_distances_of_other_pairs_Å": {"Y–Y": 3.96}, "lowest_mixture_of_other_formulas": [{"formula": "Y3AsS2", "space_group": "Immm", "share_of_atoms": 0.5, "formation_energy_eV_per_atom": -2.14, "structure_is_from": "Alexandria"}, {"formula": "Y6AsS5", "space_group": "C2/m", "share_of_atoms": 0.5, "formation_energy_eV_per_atom": -2.202, "structure_is_from": "Alexandria"}], "energy_above_that_mixture_meV_per_atom": -1}, "notes_on_the_results": {"notes": ["Through its 6 S, Y1 shares edges with 12 Y, and corners with 6 Y (Y–S–Y 180°). Through its 2 As and 4 S, Y2 shares edges with 12 Y, and corners with 6 Y (Y–As/S–Y 180°).", "Another structure of this formula, one built by analogy with a form of Y₄AsSe₃, in space group I4/mmm, lies 1 meV per atom above the crystal, which counts as a tie, and has nearly the same volume.", "No lower state came from starting with parallel spins."]}, "run_times": {"relaxation_and_ground_state": ["The learned potential PET-MAD, first guess at the structure, which DFT may not use (8 atoms): 15 s on 4 vCPUs (AMD EPYC).", "r²SCAN single point, 5 runs (8 atoms): from 6 s (256 k-points, light settings) to 9 s (256 k-points, spin-polarised, light settings) on 4 vCPUs (AMD EPYC), summing to 38 s.", "r²SCAN relaxation (8 atoms, 256 k-points, 4 steps): 9 s on 4 vCPUs (AMD EPYC).", "r²SCAN single point with band energies (8 atoms, 256 k-points, bands at 68 k-points): 11 s on 4 vCPUs (AMD EPYC).", "Together these used 4.9 vCPU-minutes."]}}